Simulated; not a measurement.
{"material": "Pm-3m Sr₃SnO(100) on P6₃/mmc Ta₂GaC(0001)", "family": "joints between two conductors", "design": {"substrate": "Ta2GaC", "film": "Sr3SnO", "fit": 1}, "method": "One abrupt interface between two stoichiometric slabs in vacuum, at 0 K, with the film strained to the substrate. Indices are on the axes of each space group's standard setting. Each crystal was relaxed beforehand in r²SCAN+rVV10 in VASP. The learned potential PET-MAD ranked its faces and endings, and with D3 chose the arrangement, and but for magnetic metals and some other magnets set the film's thinning and inner displacements and each slab's far face, which DFT holds as they are. r²SCAN+rVV10 in our DFT code (PAW, 480 eV, dipole correction) relaxed up to 6 Å on each side of the interface, and the same atoms of each slab alone, for up to three pairs of endings. The values are those of the pair with the highest work of separation less the cost of its two cuts, which is the potential's less what the bare slabs gain in DFT.", "check_against_measurements": {"summary": "The works were compared with published values for 30 pairs. The 6 pairs of solid elements, whose values rest on estimated surface energies, were 0.27 J/m² off (root mean square), but the 24 of a metal on a carbide, nitride or boride, mostly measured as liquid drops and then raised by 28% (the median by which the solid metals' calculated surface energies exceed their liquids' measured surface tensions), were 1.3 J/m² too high on average, and their differences hardly beat predicting none (1.15 against 1.26 J/m²). The work functions of 41 faces, nearly all of elements, were 0.31 eV off, and 0.11 eV too low on average. Works between other compounds, and the distance, are unchecked. About a fifth of the library was added after this comparison: most of its magnets, ordered alloys and semimetals, every crystal of over 24 atoms, and those with Pr, Nd or a noble gas.", "properties": {"work of separation": {"bar": "missed, with an error in a change of 1.18 J/m², against a bar of 0.45 and 1.44 for predicting no change", "least_change_taken_as_resolved": "1.45 J/m²"}, "contact potential": {"bar": "missed, with an error in a change of 0.41 eV, against a bar of 0.30 and 0.82 for predicting no change", "least_change_taken_as_resolved": "0.45 eV"}}}, "warnings": ["Nothing tests how far the two crystals would react in time, or whether this interface could be grown. Other faces, endings or oxygen contents can give very different values."], "caution": "Some of these results are doubtful; see the notes after them.", "substrate": {"formula": "Ta2GaC", "space_group": "P6_3/mmc", "lattice_lengths_A": [3.097, 3.097, 13.534], "face": "(0001)", "cells_in_the_ending": 1, "outer_planes_before_relaxing": "Ta, C at 1.2 Å, Ta at 2.5 Å", "on_the_relaxed_bare_face": "each element's outermost atom lies at a depth of 0.0 Å for Ta, 1.2 Å for C and 4.6 Å for Ga", "bare_work_function_eV": 5.07}, "film": {"formula": "Sr3SnO", "space_group": "Pm-3m", "lattice_lengths_A": [5.131, 5.131, 5.131], "face": "(100)", "cells_in_the_ending": 1, "outer_planes_before_relaxing": "SrSn, Sr₂O at 2.6 Å", "on_the_relaxed_bare_face": "each element's outermost atom lies at a depth of 0.0 Å for Sr, 0.4 Å for Sn and 2.6 Å for O", "note": "The lattice lengths are the unstrained crystal's, and the bare levels the strained film's.", "bare_work_function_eV": 3.22}, "fit": "3 cells of Sr₃SnO(100) on 10 of Ta₂GaC(0001), with [010] along [1-100], in 83.0 Å² and 125 atoms; the film is strained by +4.5% and +0.6% in the plane and −1.3% along its normal", "values": {"work_of_separation_J_per_m2": 2.07, "shortest_distance_across_A": 2.91, "contact_potential_eV": -1.85}, "standard_errors": {}, "definitions": {"work_of_separation_J_per_m2": "The energy to part the interface into two relaxed slabs, with the film still strained.", "shortest_distance_across_A": "The shortest distance between an atom of the substrate and one of the film.", "contact_potential_eV": "The film's work function less the substrate's, on the bare faces that join."}, "search": ["the learned potential PET-MAD, with D3's dispersion, relaxed 32 placings of 4 pairs of endings, and has a work of separation of 2.30 J/m² for this one", "Ta₂GaC ends, before relaxing and in one cell of its face, in Ta, C at 1.2 Å, Ta at 2.5 Å", "Sr₃SnO ends, before relaxing and in one cell of its face, in SrSn, Sr₂O at 2.6 Å"], "other_endings": ["in the same DFT with Sr₃SnO ending in Sr₂O, SrSn at 2.6 Å, which ranks 0.22 J/m² behind: contact potential −2.15 eV and work of separation 1.86 J/m², with a bare work function of 2.92 eV for Sr₃SnO and O–Ta nearest across (its joined cell's furthest atom, of O, moved 0.80 Å)", "in the same DFT with Ta₂GaC ending in Ga, Ta at 2.1 Å, which ranks 0.34 J/m² behind: contact potential −1.25 eV and work of separation 1.80 J/m², with a bare work function of 4.47 eV for Ta₂GaC and Sn–Ga nearest across (its joined cell's furthest atom, of Ga, moved 0.36 Å)"], "bonding": "shortest distance across 2.91 Å (Sn–Ta, the film's atom first); contacts within 1.17 times their covalent radii and 0.7 Å of both atoms' shortest: Sn–Ta 10.8 per nm² at 2.91–3.34 Å, Sr–Ta 10.8 per nm² at 3.02–3.68 Å", "structure": {"cell_A": [[0.0, 5.363, 0.0], [-15.483, 0.0, 0.0], [0.0, 0.0, 40.32]], "symbols": "Ga Ta C Ta Ga Ta C Ta Ga Ta C Ta Ga Ta C Ta Ga Ta C Ta Ga Ta C Ta Ga Ta C Ta Ga Ta C Ta Ga Ta C Ta Ga Ta C Ta Ga Ta C Ta Ga Ta C Ta Ga Ta C Ta Ga Ta C Ta Ga Ta C Ta Ga Ta C Ta Ga Ta C Ta Ga Ta C Ta Ga Ta C Ta Ga Ta C Ta Sr Sr O Sr Sn Sr Sr O Sr Sn Sr Sr O Sr Sn Sr Sr O Sr Sn Sr Sr O Sr Sn Sr Sr O Sr Sn Sr Sr O Sr Sn Sr Sr O Sr Sn Sr Sr O Sr Sn", "substrate_atoms": 80, "positions_from_the_learned_potential_A": [[-12.38, 1.79, 6.77], [-10.84, 0.9, 8.89], [-12.38, 0.0, 10.13], [-12.39, 1.79, 11.38], [-10.84, 0.89, 13.54], [-12.38, 1.79, 15.68], [-12.38, 0.01, 16.95], [-10.82, 0.89, 18.2], [-13.93, 4.47, 6.77], [-12.38, 3.58, 8.89], [-13.93, 2.68, 10.13], [-13.93, 4.47, 11.38], [-12.39, 3.58, 13.54], [-13.94, 4.46, 15.68], [-13.92, 2.68, 16.91], [-12.35, 3.58, 18.16], [-9.29, 1.79, 6.77], [-7.74, 0.9, 8.89], [-9.29, 0.0, 10.13], [-9.29, 1.79, 11.38], [-7.74, 0.89, 13.54], [-9.34, 1.81, 15.66], [-9.32, 5.36, 16.9], [-7.74, 0.92, 17.95], [-10.84, 4.47, 6.77], [-9.29, 3.58, 8.89], [-10.84, 2.68, 10.13], [-10.84, 4.47, 11.38], [-9.29, 3.58, 13.54], [-10.85, 4.48, 15.68], [-10.84, 2.7, 16.94], [-9.25, 3.59, 18.17], [-6.19, 1.79, 6.77], [-4.64, 0.9, 8.89], [-6.19, 0.0, 10.13], [-6.19, 1.79, 11.38], [-4.64, 0.89, 13.54], [-6.15, 1.81, 15.66], [-6.17, 5.36, 16.9], [-4.67, 0.89, 18.19], [-7.74, 4.47, 6.77], [-6.19, 3.58, 8.89], [-7.74, 2.68, 10.13], [-7.74, 4.47, 11.38], [-6.19, 3.58, 13.54], [-7.74, 4.48, 15.65], [-7.74, 2.7, 16.82], [-6.24, 3.58, 18.17], [-3.09, 1.79, 6.77], [-1.55, 0.9, 8.89], [-3.09, 0.0, 10.13], [-3.1, 1.79, 11.38], [-1.55, 0.89, 13.54], [-3.11, 1.78, 15.68], [-3.1, 0.01, 16.95], [-1.52, 0.89, 18.11], [-4.64, 4.47, 6.77], [-3.1, 3.58, 8.89], [-4.64, 2.68, 10.13], [-4.64, 4.47, 11.38], [-3.1, 3.58, 13.54], [-4.64, 4.48, 15.68], [-4.65, 2.7, 16.94], [-3.14, 3.58, 18.15], [-15.48, 1.79, 6.77], [-13.93, 0.9, 8.89], [-15.48, 0.0, 10.13], [-15.48, 1.79, 11.38], [-13.93, 0.89, 13.54], [-0.01, 1.79, 15.67], [-0.0, 5.33, 16.92], [-13.97, 0.89, 18.1], [-1.55, 4.47, 6.77], [-15.48, 3.58, 8.89], [-1.55, 2.68, 10.13], [-1.55, 4.47, 11.38], [0.0, 3.58, 13.54], [-1.55, 4.46, 15.68], [-1.57, 2.68, 16.92], [-15.48, 3.54, 18.18], [-7.78, 4.62, 33.49], [-10.36, 1.93, 33.55], [-7.78, 1.94, 33.36], [-7.78, 1.94, 30.96], [-10.36, 4.62, 31.07], [-7.78, 4.62, 28.42], [-10.36, 1.94, 28.42], [-7.78, 1.94, 28.42], [-7.78, 1.94, 25.89], [-10.36, 4.62, 25.89], [-7.78, 4.59, 23.39], [-10.36, 1.96, 23.37], [-7.78, 1.93, 23.33], [-7.75, 1.79, 20.83], [-10.51, 4.56, 20.71], [-2.62, 4.62, 33.49], [-5.2, 1.93, 33.55], [-2.62, 1.94, 33.36], [-2.62, 1.94, 30.96], [-5.2, 4.62, 31.07], [-2.61, 4.62, 28.42], [-5.2, 1.94, 28.42], [-2.61, 1.94, 28.42], [-2.61, 1.94, 25.89], [-5.2, 4.62, 25.89], [-2.62, 4.63, 23.42], [-5.19, 1.96, 23.39], [-2.62, 1.95, 23.4], [-2.6, 1.94, 20.93], [-5.02, 4.58, 20.72], [-12.94, 4.62, 33.49], [-0.04, 1.93, 33.55], [-12.94, 1.94, 33.36], [-12.94, 1.94, 30.96], [-0.04, 4.62, 31.07], [-12.94, 4.62, 28.42], [-0.03, 1.94, 28.42], [-12.94, 1.94, 28.42], [-12.94, 1.94, 25.89], [-0.03, 4.62, 25.89], [-12.94, 4.63, 23.42], [-0.03, 1.93, 23.42], [-12.94, 1.95, 23.4], [-12.96, 1.93, 20.92], [-0.05, 4.92, 20.69]], "relaxed_positions_A": [[-12.38, 1.79, 6.77], [-10.84, 0.9, 8.89], [-12.38, 0.0, 10.13], [-12.39, 1.79, 11.38], [-10.84, 0.89, 13.54], [-12.38, 1.78, 15.71], [-12.37, 0.0, 16.97], [-10.82, 0.89, 18.19], [-13.93, 4.47, 6.77], [-12.38, 3.58, 8.89], [-13.93, 2.68, 10.13], [-13.93, 4.47, 11.38], [-12.39, 3.58, 13.54], [-13.94, 4.45, 15.71], [-13.93, 2.67, 16.94], [-12.38, 3.57, 18.14], [-9.29, 1.79, 6.77], [-7.74, 0.9, 8.89], [-9.29, 0.0, 10.13], [-9.29, 1.79, 11.38], [-7.74, 0.89, 13.54], [-9.32, 1.8, 15.68], [-9.32, 5.36, 16.93], [-7.74, 0.91, 18.0], [-10.84, 4.47, 6.77], [-9.29, 3.58, 8.89], [-10.84, 2.68, 10.13], [-10.84, 4.47, 11.38], [-9.29, 3.58, 13.54], [-10.84, 4.47, 15.7], [-10.83, 2.69, 16.97], [-9.25, 3.58, 18.16], [-6.19, 1.79, 6.77], [-4.64, 0.9, 8.89], [-6.19, 0.0, 10.13], [-6.19, 1.79, 11.38], [-4.64, 0.89, 13.54], [-6.17, 1.8, 15.68], [-6.17, 5.36, 16.93], [-4.67, 0.89, 18.19], [-7.74, 4.47, 6.77], [-6.19, 3.58, 8.89], [-7.74, 2.68, 10.13], [-7.74, 4.47, 11.38], [-6.19, 3.58, 13.54], [-7.74, 4.47, 15.68], [-7.74, 2.69, 16.86], [-6.23, 3.58, 18.16], [-3.09, 1.79, 6.77], [-1.55, 0.9, 8.89], [-3.09, 0.0, 10.13], [-3.1, 1.79, 11.38], [-1.55, 0.89, 13.54], [-3.11, 1.78, 15.71], [-3.11, 0.0, 16.97], [-1.53, 0.87, 18.12], [-4.64, 4.47, 6.77], [-3.1, 3.58, 8.89], [-4.64, 2.68, 10.13], [-4.64, 4.47, 11.38], [-3.1, 3.58, 13.54], [-4.64, 4.47, 15.7], [-4.65, 2.7, 16.97], [-3.11, 3.58, 18.14], [-15.48, 1.79, 6.77], [-13.93, 0.9, 8.89], [-15.48, 0.0, 10.13], [-15.48, 1.79, 11.38], [-13.93, 0.89, 13.54], [-0.0, 1.78, 15.7], [-0.0, 5.32, 16.96], [-13.96, 0.87, 18.12], [-1.55, 4.47, 6.77], [-15.48, 3.58, 8.89], [-1.55, 2.68, 10.13], [-1.55, 4.47, 11.38], [0.0, 3.58, 13.54], [-1.55, 4.45, 15.71], [-1.55, 2.67, 16.94], [-15.48, 3.53, 18.21], [-7.77, 4.67, 33.54], [-10.35, 1.99, 33.61], [-7.76, 1.99, 33.42], [-7.76, 2.0, 31.02], [-10.34, 4.68, 31.13], [-7.76, 4.68, 28.48], [-10.34, 2.0, 28.48], [-7.76, 2.0, 28.48], [-7.76, 2.0, 25.94], [-10.34, 4.68, 25.94], [-7.76, 4.64, 23.41], [-10.35, 2.01, 23.37], [-7.76, 2.01, 23.41], [-7.75, 1.85, 20.87], [-10.52, 4.61, 20.71], [-2.6, 4.67, 33.54], [-5.19, 1.99, 33.61], [-2.6, 1.99, 33.42], [-2.6, 2.0, 31.02], [-5.18, 4.68, 31.13], [-2.6, 4.68, 28.48], [-5.18, 2.0, 28.48], [-2.6, 2.0, 28.48], [-2.6, 2.0, 25.94], [-5.18, 4.68, 25.94], [-2.59, 4.69, 23.43], [-5.16, 2.01, 23.38], [-2.59, 2.02, 23.48], [-2.56, 2.02, 20.96], [-4.98, 4.61, 20.71], [-12.93, 4.67, 33.54], [-0.03, 1.99, 33.61], [-12.92, 1.99, 33.42], [-12.92, 2.0, 31.02], [-0.02, 4.68, 31.13], [-12.92, 4.68, 28.48], [-0.02, 2.0, 28.48], [-12.92, 2.0, 28.48], [-12.92, 2.0, 25.94], [-0.02, 4.68, 25.94], [-12.93, 4.69, 23.43], [-0.02, 1.99, 23.45], [-12.93, 2.02, 23.48], [-12.96, 2.02, 20.96], [-0.02, 4.98, 20.73]], "largest_force_eV_per_A": 0.032}, "notes_on_the_results": {"warnings": ["Sr₃SnO has few states at its Fermi level, which its faces, strain or doping can therefore move, and it's calculated without spin–orbit coupling."]}, "run_times": ["structure search with the learned potential PET-MAD and D3 (125 atoms): 136 s on 16 vCPUs (Intel Xeon).", "r²SCAN+rVV10 relaxation of a slab in our DFT code, 4 runs (45 to 125 atoms): 211 to 4,066 s each on 16 vCPUs (AMD EPYC).", "r²SCAN+rVV10 single point of a slab in our DFT code, 2 runs (125 atoms): 1,907 to 2,358 s each on 60 vCPUs (AMD EPYC).", "r²SCAN+rVV10 relaxation of a slab in our DFT code, 3 runs (80 to 125 atoms): 93 to 576 s each on 16 vCPUs (AMD EPYC).", "r²SCAN+rVV10 single point of a slab in our DFT code, 3 runs (80 to 125 atoms): 38 to 662 s each on 60 vCPUs (AMD EPYC).", "r²SCAN+rVV10 single point of a slab in our DFT code, 2 runs (45 atoms): 349 to 484 s each on 16 vCPUs (AMD EPYC)."]}